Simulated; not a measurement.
{"formula": "La17Al4Si9N33", "space_group": "F-43m", "property": "electric field gradients and quadrupole couplings", "method": {"name": "r²SCAN", "program": "dft", "known_error": "In our tests on 74 crystals, 83 quadrupole couplings of various elements lay typically 10% from the measured ones, and within 25% four times in five, though small ones can be far off."}, "notes": ["The gradients are for atoms at rest. Vzz is the tensor's principal value of largest size. A coupling is the size of eQVzz/h, for the isotope's tabulated quadrupole moment Q (Stone, IAEA, INDC(NDS)-0833, 2021). A site's number counts its element's sites in the structure's order.", "The remaining notes are on the crystal's structure and ground state.", "The gap in r²SCAN is typically 20 to 30% too narrow, by our tests."], "caution": "Some of these results are doubtful; see the notes after them.", "structure": {"cell": {"a": 15.404}, "sites": [["La", "4a", 0, 0, 0], ["La", "16e", 0.8373, 0.8373, 0.8373], ["La", "24f", 0.2423, 0, 0], ["La", "24g", 0.0421, 0.25, 0.25], ["Al", "16e", 0.4294, 0.4294, 0.4294], ["Si", "4c", 0.25, 0.25, 0.25], ["Si", "16e", 0.1172, 0.1172, 0.1172], ["Si", "16e", 0.6151, 0.6151, 0.6151], ["N", "4b", 0.5, 0.5, 0.5], ["N", "16e", 0.1849, 0.1849, 0.1849], ["N", "16e", 0.6797, 0.6797, 0.6797], ["N", "48h", 0.1387, 0.1387, 0.0092], ["N", "48h", 0.1382, 0.1382, 0.5051]], "relaxed_in": "r²SCAN", "starting_structure": "a calculated one from the Materials Project"}, "values": {"sites": {"La1": {"Vzz_1e21_V_per_m2": 0.0}, "La2": {"Vzz_1e21_V_per_m2": -28.3, "asymmetry": 0.0, "isotope": "139La", "quadrupole_coupling_size_MHz": 141, "highest_NQR_line_MHz": 30.2}, "La3": {"Vzz_1e21_V_per_m2": -6.56, "asymmetry": 0.89, "isotope": "139La", "quadrupole_coupling_size_MHz": 32.7, "highest_NQR_line_MHz": 6.41}, "La4": {"Vzz_1e21_V_per_m2": 27.6, "asymmetry": 0.73, "isotope": "139La", "quadrupole_coupling_size_MHz": 138, "highest_NQR_line_MHz": 27.8}, "Al": {"Vzz_1e21_V_per_m2": 1.02, "asymmetry": 0.0, "Vzz_axis": "along ⟨111⟩ (towards a neighbouring N)", "isotope": "27Al", "quadrupole_coupling_size_MHz": 3.61, "highest_NQR_line_MHz": 1.08}, "Si1": {"Vzz_1e21_V_per_m2": 0.0}, "Si2": {"Vzz_1e21_V_per_m2": 3.43, "asymmetry": 0.0}, "Si3": {"Vzz_1e21_V_per_m2": -0.69, "asymmetry": 0.0}, "N1": {"Vzz_1e21_V_per_m2": 0.0}, "N2": {"Vzz_1e21_V_per_m2": 2.12, "asymmetry": 0.0, "isotope": "14N", "quadrupole_coupling_size_MHz": 1.05, "highest_NQR_line_MHz": 0.787}, "N3": {"Vzz_1e21_V_per_m2": -0.56, "asymmetry": 0.0, "isotope": "14N", "quadrupole_coupling_size_MHz": 0.277, "highest_NQR_line_MHz": 0.208}, "N4": {"Vzz_1e21_V_per_m2": 0.38, "asymmetry": 0.36, "isotope": "14N", "quadrupole_coupling_size_MHz": 0.187, "highest_NQR_line_MHz": 0.157}, "N5": {"Vzz_1e21_V_per_m2": -1.35, "asymmetry": 0.33, "isotope": "14N", "quadrupole_coupling_size_MHz": 0.668, "highest_NQR_line_MHz": 0.556}}}, "ground_state": {"method": "r²SCAN", "program": "dft", "energy_above_hull_meV_per_atom": 3, "magnetic_order": "none"}, "notes_on_the_results": {"notes": ["Among the atoms of Al, Vzz lies along 4 different directions.", "By Löwdin's projections, Al's p orbital along the axis of Vzz holds 0.46 electrons, and the two across it 0.50 each on average. These counts move charge from anions to cations, so they compare only between sites with like neighbours, and to about 0.03 electron. In our tests an imbalance of under 0.2 electron followed the gradient poorly.", "Where the asymmetry is near 1, Vzz's sign and axis say little."]}, "run_times": {"this_property": ["r²SCAN single point with electric field gradients (63 atoms, 4×4×4 k-mesh): 24 s on 16 vCPUs (AMD EPYC).", "r²SCAN single point (63 atoms, 4×4×4 k-mesh): 40 s on 16 vCPUs (AMD EPYC).", "Together these used 17 vCPU-minutes."]}}